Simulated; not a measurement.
{"film": "amorphous InGaZnO₄", "defect": "an oxygen vacancy", "method": "Plane-wave PAW DFT in VASP 6.6.1, with the potentials In_d, Ga_d_GW, Zn, O and H, at 450 eV, in a periodic amorphous cell of about 72 metal atoms, made self-consistent at the one k-point (¼, ¼, ¼). Each run begins with a rough one in PBEsol, which in a charged cell gives a BRMIX warning, as it starts from neutral atoms. Every run is a single point at a structure that r²SCAN relaxed in our DFT code, in a cell that a learned potential had quenched. A defect's structure is a minimum from a search about one site. It needn't be the lowest there, nor its charge the stable one. The cell has one defect for about 100 O, and a uniform background cancels any charge. Its O are matched to the perfect film's by the least movement, which also names any vacant site, and a distance from the defect is from the nearest of that site and its H. The O K edge is the absorption of X-rays by one O's 1s electron, in the dipole approximation, as the mean of three polarisations. The cell is made self-consistent, without spin, with a whole 1s electron or half of one taken from that O and from the cell, in the meta-GGA r²SCAN or LAK. With that density held, the empty levels are found at four special k-points. A line's energy is its level, plus the cost in total energy of the whole hole in the same functional, plus one constant for each method, which puts crystalline ZnO's highest peak at 537.6 eV, the median of seven published spectra, which span 1.1 eV. Lines are Gaussians, 1 eV wide at half height, and there are no vibrations or excitations of a second electron. Everything is for 528 to 548 eV. The edge is where the cross-section first reaches 0.25 Mb, the mean energy is weighted by it, and a peak is a maximum that stands out by 3% of the highest. An initial-state shift is the depth of r²SCAN's 1s level with no hole, less the mean in the perfect cell. For that, the levels of the half of the atoms that lie furthest from the defect are aligned with the perfect cell's. The O is the hydroxyl's, or at a vacancy the one within 4 Å whose level the vacancy changes most, up or down. It's compared with the O at the same site of the perfect film. A film's spectrum would be the mean over all its O. In, Ga and Zn count as bonded to O within 2.65, 2.35 and 2.5 Å, and to H within 2.45, 2.2 and 2.25, and H to O within 1.3. Sites with no such form, which can be most of them, give no value. Two sites that lead to one form count once, and a quantity is over those that have it in all its methods.", "film's_making": "The film is modelled by 8 cubic, periodic and stoichiometric cells of 168 atoms, with no surface and no hydrogen of their own. A learned potential cooled each from a melt, at 10 K/ps from 1,900 to 700 K, at no pressure. r²SCAN relaxed the cells to zero pressure, though a cube keeps a shear stress of about 1 GPa, and aged them: it put a vacancy (neutral, and +2) or a proton at each O, or a hydride beside each metal atom, relaxed, undid that and relaxed again, and kept any form that was over 0.04 eV lower with no O–O or metal–metal bond. A wider search can still find lower ones. A sputtered or ALD film isn't made so, and its structure may differ.", "known_errors": "At three sites in r²SCAN with a whole hole, a 3×3×3 mesh in place of the four k-points changed the cross-section by 1% on average, and moved the edge and peaks by at most 0.1 eV, though a faint peak can come or go. No larger cell was tried, and no second code has repeated a spectrum.", "lab_check": "Six measured peaks of crystalline β-Ga₂O₃, In₂O₃ and Mg(OH)₂ were compared with our nearest ones. On the scale that we had fixed beforehand, from the highest peaks of ZnO and MgO, r²SCAN's with a whole hole were 1.0 eV off on average, or 30% of the peaks' spacing, which misses our bar of 15%. That matched different peaks of MgO, so after seeing the spectra we set the scale here on ZnO alone. On it the miss is 0.5 eV (15%) with a whole hole in either functional, which is no fresh test. Half a hole does as well on the oxides, but gives no separate first peak in the hydroxide. The heights weren't checked, and we found no measured spectrum of a film like these or of a defect.", "summary_of": "O K edges", "density_g/cm³": 5.84, "cells": 8, "the change from the perfect film in the edge of the most changed O within 4 Å at charge +2, in eV": {"values": 71, "how_many_of_those_are_of_a_form_that": {"lies over another that a wider search found at its site": 12, "leaves a lasting rearrangement of the film": 19}, "mean": {"r²SCAN, whole hole": -0.05, "r²SCAN, half a hole": -0.1, "LAK, whole hole": -0.09}, "standard_deviation": {"r²SCAN, whole hole": 0.37, "r²SCAN, half a hole": 0.4, "LAK, whole hole": 0.37}, "least": {"r²SCAN, whole hole": -0.93, "r²SCAN, half a hole": -1.15}, "most": {"r²SCAN, whole hole": 1.02, "r²SCAN, half a hole": 1.11, "LAK, whole hole": 1.01}, "mean_by_the_atom's_neighbours,_or_for_a_hydroxyl's_H_by_its_O's": {"Ga2Zn2 (3 values)": {"r²SCAN, whole hole": -0.25, "r²SCAN, half a hole": -0.41, "LAK, whole hole": -0.34}, "In2Ga (5 values)": {"r²SCAN, whole hole": -0.47, "r²SCAN, half a hole": -0.55, "LAK, whole hole": -0.5}, "In2GaZn (9 values)": {"r²SCAN, whole hole": 0.04, "r²SCAN, half a hole": -0.05, "LAK, whole hole": 0.0}, "In3 (3 values)": {"r²SCAN, whole hole": -0.09, "r²SCAN, half a hole": -0.16, "LAK, whole hole": -0.14}, "In3Ga (6 values)": {"r²SCAN, whole hole": 0.02, "r²SCAN, half a hole": -0.01, "LAK, whole hole": 0.01}, "In3Zn (4 values)": {"r²SCAN, whole hole": -0.26, "r²SCAN, half a hole": -0.36, "LAK, whole hole": -0.26}, "InGa2 (7 values)": {"r²SCAN, whole hole": 0.13, "r²SCAN, half a hole": 0.07, "LAK, whole hole": 0.13}, "InGaZn (8 values)": {"r²SCAN, whole hole": -0.13, "r²SCAN, half a hole": -0.16, "LAK, whole hole": -0.15}, "InGaZn2 (11 values)": {"r²SCAN, whole hole": 0.05, "r²SCAN, half a hole": 0.03, "LAK, whole hole": 0.0}, "InZn2 (3 values)": {"r²SCAN, whole hole": -0.04, "r²SCAN, half a hole": -0.04, "LAK, whole hole": -0.12}}}, "the change from the perfect film in the edge of the most changed O within 4 Å at charge 0, in eV": {"values": 64, "how_many_of_those_are_of_a_form_that": {"is shallow in r²SCAN, and may ionise in a larger cell": 6, "leaves a lasting rearrangement of the film": 7}, "mean": {"r²SCAN, whole hole": -0.23, "r²SCAN, half a hole": -0.32, "LAK, whole hole": -0.24}, "standard_deviation": {"r²SCAN, whole hole": 0.35, "r²SCAN, half a hole": 0.39, "LAK, whole hole": 0.35}, "least": {"r²SCAN, whole hole": -1.11, "r²SCAN, half a hole": -1.43, "LAK, whole hole": -1.08}, "most": {"r²SCAN, whole hole": 0.42, "r²SCAN, half a hole": 0.44, "LAK, whole hole": 0.45}, "mean_by_the_atom's_neighbours,_or_for_a_hydroxyl's_H_by_its_O's": {"Ga2Zn (3 values)": {"r²SCAN, whole hole": -0.29, "r²SCAN, half a hole": -0.31, "LAK, whole hole": -0.27}, "GaZn2 (6 values)": {"r²SCAN, whole hole": -0.16, "r²SCAN, half a hole": -0.29, "LAK, whole hole": -0.16}, "In2Ga (6 values)": {"r²SCAN, whole hole": -0.25, "r²SCAN, half a hole": -0.3, "LAK, whole hole": -0.25}, "In2GaZn (8 values)": {"r²SCAN, whole hole": -0.27, "r²SCAN, half a hole": -0.36, "LAK, whole hole": -0.31}, "In2Zn2 (3 values)": {"r²SCAN, whole hole": -0.11, "r²SCAN, half a hole": -0.19, "LAK, whole hole": -0.12}, "In3Ga (3 values)": {"r²SCAN, whole hole": -0.42, "r²SCAN, half a hole": -0.55, "LAK, whole hole": -0.41}, "InGa2 (4 values)": {"r²SCAN, whole hole": -0.67, "r²SCAN, half a hole": -0.84, "LAK, whole hole": -0.68}, "InGaZn (7 values)": {"r²SCAN, whole hole": -0.28, "r²SCAN, half a hole": -0.3, "LAK, whole hole": -0.29}, "InGaZn2 (5 values)": {"r²SCAN, whole hole": -0.12, "r²SCAN, half a hole": -0.19, "LAK, whole hole": -0.13}, "InZn3 (4 values)": {"r²SCAN, whole hole": -0.19, "r²SCAN, half a hole": -0.25, "LAK, whole hole": -0.19}}}, "the change from the perfect film in the mean energy of the most changed O within 4 Å at charge +2, in eV": {"values": 71, "how_many_of_those_are_of_a_form_that": {"lies over another that a wider search found at its site": 12, "leaves a lasting rearrangement of the film": 19}, "mean": {"r²SCAN, whole hole": -0.1, "r²SCAN, half a hole": -0.16, "LAK, whole hole": -0.11}, "standard_deviation": {"r²SCAN, whole hole": 0.28, "r²SCAN, half a hole": 0.31, "LAK, whole hole": 0.28}, "least": {"r²SCAN, whole hole": -0.75, "r²SCAN, half a hole": -0.8, "LAK, whole hole": -0.77}, "most": {"r²SCAN, whole hole": 0.6, "r²SCAN, half a hole": 0.54, "LAK, whole hole": 0.62}, "mean_by_the_atom's_neighbours,_or_for_a_hydroxyl's_H_by_its_O's": {"Ga2Zn2 (3 values)": {"r²SCAN, whole hole": -0.08, "r²SCAN, half a hole": -0.14, "LAK, whole hole": -0.08}, "In2Ga (5 values)": {"r²SCAN, whole hole": -0.19, "r²SCAN, half a hole": -0.28, "LAK, whole hole": -0.21}, "In2GaZn (9 values)": {"r²SCAN, whole hole": -0.01, "r²SCAN, half a hole": -0.08, "LAK, whole hole": -0.02}, "In3 (3 values)": {"r²SCAN, whole hole": 0.04, "r²SCAN, half a hole": -0.05, "LAK, whole hole": 0.03}, "In3Ga (6 values)": {"r²SCAN, whole hole": -0.31, "r²SCAN, half a hole": -0.42, "LAK, whole hole": -0.31}, "In3Zn (4 values)": {"r²SCAN, whole hole": -0.08, "r²SCAN, half a hole": -0.16, "LAK, whole hole": -0.09}, "InGa2 (7 values)": {"r²SCAN, whole hole": -0.13, "r²SCAN, half a hole": -0.14, "LAK, whole hole": -0.14}, "InGaZn (8 values)": {"r²SCAN, whole hole": 0.03, "r²SCAN, half a hole": -0.01, "LAK, whole hole": 0.02}, "InGaZn2 (11 values)": {"r²SCAN, whole hole": -0.13, "r²SCAN, half a hole": -0.19, "LAK, whole hole": -0.15}, "InZn2 (3 values)": {"r²SCAN, whole hole": -0.23, "r²SCAN, half a hole": -0.28, "LAK, whole hole": -0.24}}}, "the change from the perfect film in the mean energy of the most changed O within 4 Å at charge 0, in eV": {"values": 64, "how_many_of_those_are_of_a_form_that": {"is shallow in r²SCAN, and may ionise in a larger cell": 6, "leaves a lasting rearrangement of the film": 7}, "mean": {"r²SCAN, whole hole": -0.06, "r²SCAN, half a hole": -0.14, "LAK, whole hole": -0.06}, "standard_deviation": {"r²SCAN, whole hole": 0.22, "r²SCAN, half a hole": 0.23, "LAK, whole hole": 0.22}, "least": {"r²SCAN, whole hole": -0.52}, "mean_by_the_atom's_neighbours,_or_for_a_hydroxyl's_H_by_its_O's": {"Ga2Zn (3 values)": {"r²SCAN, whole hole": -0.18, "r²SCAN, half a hole": -0.19, "LAK, whole hole": -0.19}, "GaZn2 (6 values)": {"r²SCAN, whole hole": 0.13, "r²SCAN, half a hole": 0.06, "LAK, whole hole": 0.11}, "In2Ga (6 values)": {"r²SCAN, whole hole": 0.12, "r²SCAN, half a hole": 0.04, "LAK, whole hole": 0.11}, "In2GaZn (8 values)": {"r²SCAN, whole hole": 0.03, "r²SCAN, half a hole": -0.08, "LAK, whole hole": 0.03}, "In2Zn2 (3 values)": {"r²SCAN, whole hole": -0.06, "r²SCAN, half a hole": -0.13, "LAK, whole hole": -0.05}, "In3Ga (3 values)": {"r²SCAN, whole hole": -0.12, "r²SCAN, half a hole": -0.27, "LAK, whole hole": -0.13}, "InGa2 (4 values)": {"r²SCAN, whole hole": 0.01, "r²SCAN, half a hole": -0.11, "LAK, whole hole": 0.01}, "InGaZn (7 values)": {"r²SCAN, whole hole": -0.05, "r²SCAN, half a hole": -0.11, "LAK, whole hole": -0.05}, "InGaZn2 (5 values)": {"r²SCAN, whole hole": -0.22, "r²SCAN, half a hole": -0.32, "LAK, whole hole": -0.22}, "InZn3 (4 values)": {"r²SCAN, whole hole": -0.29, "r²SCAN, half a hole": -0.36, "LAK, whole hole": -0.29}}}, "the edge of the most changed O within 4 Å at charge +2, in eV": {"values": 71, "how_many_of_those_are_of_a_form_that": {"lies over another that a wider search found at its site": 12, "leaves a lasting rearrangement of the film": 19}, "mean": {"r²SCAN, whole hole": 531.89, "r²SCAN, half a hole": 531.77, "LAK, whole hole": 531.8}, "standard_deviation": {"r²SCAN, whole hole": 0.45, "r²SCAN, half a hole": 0.52, "LAK, whole hole": 0.45}, "least": {"r²SCAN, whole hole": 530.88, "r²SCAN, half a hole": 530.65, "LAK, whole hole": 530.73}, "most": {"r²SCAN, whole hole": 532.91, "r²SCAN, half a hole": 533.13, "LAK, whole hole": 532.83}, "mean_by_the_atom's_neighbours,_or_for_a_hydroxyl's_H_by_its_O's": {"Ga2Zn2 (3 values)": {"r²SCAN, whole hole": 532.07, "r²SCAN, half a hole": 531.93, "LAK, whole hole": 531.9}, "In2Ga (5 values)": {"r²SCAN, whole hole": 531.38, "r²SCAN, half a hole": 531.28, "LAK, whole hole": 531.32}, "In2GaZn (9 values)": {"r²SCAN, whole hole": 531.78, "r²SCAN, half a hole": 531.62, "LAK, whole hole": 531.68}, "In3 (3 values)": {"r²SCAN, whole hole": 531.15, "r²SCAN, half a hole": 530.94, "LAK, whole hole": 531.08}, "In3Ga (6 values)": {"r²SCAN, whole hole": 531.72, "r²SCAN, half a hole": 531.53, "LAK, whole hole": 531.67}, "In3Zn (4 values)": {"r²SCAN, whole hole": 531.69, "r²SCAN, half a hole": 531.45, "LAK, whole hole": 531.63}, "InGa2 (7 values)": {"r²SCAN, whole hole": 532.21, "r²SCAN, half a hole": 532.15, "LAK, whole hole": 532.15}, "InGaZn (8 values)": {"r²SCAN, whole hole": 531.67, "r²SCAN, half a hole": 531.58, "LAK, whole hole": 531.59}, "InGaZn2 (11 values)": {"r²SCAN, whole hole": 532.2, "r²SCAN, half a hole": 532.09, "LAK, whole hole": 532.09}, "InZn2 (3 values)": {"r²SCAN, whole hole": 531.58, "r²SCAN, half a hole": 531.42, "LAK, whole hole": 531.44}}}, "the edge of the most changed O within 4 Å at charge 0, in eV": {"values": 64, "how_many_of_those_are_of_a_form_that": {"is shallow in r²SCAN, and may ionise in a larger cell": 6, "leaves a lasting rearrangement of the film": 7}, "mean": {"r²SCAN, whole hole": 531.78, "r²SCAN, half a hole": 531.63, "LAK, whole hole": 531.72}, "standard_deviation": {"r²SCAN, whole hole": 0.48}, "least": {"r²SCAN, whole hole": 530.65, "r²SCAN, half a hole": 530.28, "LAK, whole hole": 530.59}, "mean_by_the_atom's_neighbours,_or_for_a_hydroxyl's_H_by_its_O's": {"Ga2Zn (3 values)": {"r²SCAN, whole hole": 532.58, "r²SCAN, half a hole": 532.6, "LAK, whole hole": 532.49}, "GaZn2 (6 values)": {"r²SCAN, whole hole": 531.91, "r²SCAN, half a hole": 531.79, "LAK, whole hole": 531.85}, "In2Ga (6 values)": {"r²SCAN, whole hole": 531.55, "r²SCAN, half a hole": 531.39, "LAK, whole hole": 531.52}, "In2GaZn (8 values)": {"r²SCAN, whole hole": 531.72, "r²SCAN, half a hole": 531.56, "LAK, whole hole": 531.63}, "In2Zn2 (3 values)": {"r²SCAN, whole hole": 531.54, "r²SCAN, half a hole": 531.32, "LAK, whole hole": 531.46}, "In3Ga (3 values)": {"r²SCAN, whole hole": 531.53, "r²SCAN, half a hole": 531.25, "LAK, whole hole": 531.49}, "InGa2 (4 values)": {"r²SCAN, whole hole": 531.66, "r²SCAN, half a hole": 531.45, "LAK, whole hole": 531.62}, "InGaZn (7 values)": {"r²SCAN, whole hole": 531.62, "r²SCAN, half a hole": 531.51, "LAK, whole hole": 531.56}, "InGaZn2 (5 values)": {"r²SCAN, whole hole": 532.07, "r²SCAN, half a hole": 531.9, "LAK, whole hole": 531.98}, "InZn3 (4 values)": {"r²SCAN, whole hole": 531.65, "r²SCAN, half a hole": 531.44, "LAK, whole hole": 531.57}}}, "the mean energy of the most changed O within 4 Å at charge +2, in eV": {"values": 71, "how_many_of_those_are_of_a_form_that": {"lies over another that a wider search found at its site": 12, "leaves a lasting rearrangement of the film": 19}, "mean": {"r²SCAN, whole hole": 538.46, "r²SCAN, half a hole": 538.68, "LAK, whole hole": 538.41}, "standard_deviation": {"r²SCAN, whole hole": 0.26, "r²SCAN, half a hole": 0.31, "LAK, whole hole": 0.26}, "least": {"r²SCAN, half a hole": 538.05, "LAK, whole hole": 537.91}, "most": {"r²SCAN, whole hole": 539.05, "r²SCAN, half a hole": 539.49, "LAK, whole hole": 539.0}, "mean_by_the_atom's_neighbours,_or_for_a_hydroxyl's_H_by_its_O's": {"Ga2Zn2 (3 values)": {"r²SCAN, whole hole": 538.71, "r²SCAN, half a hole": 539.03, "LAK, whole hole": 538.67}, "In2Ga (5 values)": {"r²SCAN, whole hole": 538.29, "r²SCAN, half a hole": 538.51, "LAK, whole hole": 538.27}, "In2GaZn (9 values)": {"r²SCAN, whole hole": 538.48, "r²SCAN, half a hole": 538.65, "LAK, whole hole": 538.44}, "In3 (3 values)": {"r²SCAN, whole hole": 538.23, "r²SCAN, half a hole": 538.25, "LAK, whole hole": 538.18}, "In3Ga (6 values)": {"r²SCAN, whole hole": 538.29, "r²SCAN, half a hole": 538.41, "LAK, whole hole": 538.27}, "In3Zn (4 values)": {"r²SCAN, whole hole": 538.29, "r²SCAN, half a hole": 538.44, "LAK, whole hole": 538.26}, "InGa2 (7 values)": {"r²SCAN, whole hole": 538.59, "r²SCAN, half a hole": 538.91, "LAK, whole hole": 538.55}, "InGaZn (8 values)": {"r²SCAN, whole hole": 538.57, "r²SCAN, half a hole": 538.79, "LAK, whole hole": 538.51}, "InGaZn2 (11 values)": {"r²SCAN, whole hole": 538.4, "r²SCAN, half a hole": 538.64, "LAK, whole hole": 538.33}, "InZn2 (3 values)": {"r²SCAN, whole hole": 538.5, "r²SCAN, half a hole": 538.64, "LAK, whole hole": 538.43}}}, "the mean energy of the most changed O within 4 Å at charge 0, in eV": {"values": 64, "how_many_of_those_are_of_a_form_that": {"is shallow in r²SCAN, and may ionise in a larger cell": 6, "leaves a lasting rearrangement of the film": 7}, "mean": {"r²SCAN, whole hole": 538.51, "r²SCAN, half a hole": 538.69, "LAK, whole hole": 538.48}, "standard_deviation": {"r²SCAN, whole hole": 0.21, "r²SCAN, half a hole": 0.28, "LAK, whole hole": 0.21}, "least": {"r²SCAN, whole hole": 537.88, "r²SCAN, half a hole": 537.85, "LAK, whole hole": 537.88}, "most": {"r²SCAN, whole hole": 538.84, "LAK, whole hole": 538.84}, "mean_by_the_atom's_neighbours,_or_for_a_hydroxyl's_H_by_its_O's": {"Ga2Zn (3 values)": {"r²SCAN, whole hole": 538.75, "r²SCAN, half a hole": 539.16, "LAK, whole hole": 538.7}, "GaZn2 (6 values)": {"r²SCAN, whole hole": 538.64, "r²SCAN, half a hole": 538.88, "LAK, whole hole": 538.59}, "In2Ga (6 values)": {"r²SCAN, whole hole": 538.56, "r²SCAN, half a hole": 538.7, "LAK, whole hole": 538.55}, "In2GaZn (8 values)": {"r²SCAN, whole hole": 538.53, "r²SCAN, half a hole": 538.66, "LAK, whole hole": 538.51}, "In2Zn2 (3 values)": {"r²SCAN, whole hole": 538.64, "r²SCAN, half a hole": 538.75, "LAK, whole hole": 538.6}, "In3Ga (3 values)": {"r²SCAN, whole hole": 538.37, "r²SCAN, half a hole": 538.49, "LAK, whole hole": 538.36}, "InGa2 (4 values)": {"r²SCAN, whole hole": 538.65, "r²SCAN, half a hole": 538.88, "LAK, whole hole": 538.63}, "InGaZn (7 values)": {"r²SCAN, whole hole": 538.44, "r²SCAN, half a hole": 538.62, "LAK, whole hole": 538.4}, "InGaZn2 (5 values)": {"r²SCAN, whole hole": 538.49, "r²SCAN, half a hole": 538.68, "LAK, whole hole": 538.44}, "InZn3 (4 values)": {"r²SCAN, whole hole": 538.28, "r²SCAN, half a hole": 538.4, "LAK, whole hole": 538.22}}}}